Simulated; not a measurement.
{"material": "amorphous Ga₀.₆Ti₀.₄O₁.₇ on monolayer WSe₂", "family": "amorphous insulators on monolayer channels", "design": {"channel": "WSe2", "host": "Ga", "guest": "Ti", "share": 0.4, "nitrogen": 0}, "what": "one periodic stack of amorphous Ga₀.₆Ti₀.₄O₁.₇ and monolayer WSe₂, with two interfaces", "formula": "Ga30Ti20W12H8O89Se24", "method": "A stack is periodic, with one perfect trigonal prismatic sheet of 12 formula units between the two faces of a film of the insulator. The film was melted and quenched alone by the learned potential PET-MAD, with every mass set to 25 u, and four hydrogens on each face, which extra anions balance (two H₂O in an oxide). Restraints kept it within 21 Å, the anions apart, and each hydrogen on an anion near its face. That potential, with D3's dispersion, laid the sheet on the film and set the stack's height. Then r²SCAN+rVV10 relaxed its atoms for up to about eight steps at Γ, and r²SCAN at one other k-point lined up the sheet and the film's middle by the potentials at their atoms. The insulator's edges are medians over 6 cells of the glass alone, which PET-MAD quenched and r²SCAN relaxed. They are from PBE0 with 1/ε∞ of exact exchange, in one snapshot of PET-MAD's zero-point and 300 K vibrations. The sheet is cut from the 2H crystal, as r²SCAN+rVV10 relaxes that. Its edges are the free sheet's in HSE06, each moved as spin–orbit coupling moves r²SCAN's. The code is our DFT code, but for the crystal, the spin–orbit shifts and the glass's ε∞, which are VASP's.", "check_against_measurements": {"summary": "This method failed its check, against 20 barriers for holes by photoemission on MoS₂ and WS₂ of one or more layers. A change of insulator was 1.31 eV off (root mean square), where 0.5 was allowed and predicting no change gives 1.28. The values were 1.0 eV off, and the worst, one each of TiO₂ and ZnO, 2.5 eV. Three changes of channel on silica were 0.95 eV off, against 0.57. Six conduction edges by internal photoemission were from 0.4 eV too low to 1.4 eV too high. These figures are from before hydrogen was tethered to the anions in the melt. The channel's gap, which the barrier for electrons subtracts, is unchecked, as are the density, the permittivity and the bonds.", "properties": {}}, "caveats": ["The barriers rest on the dipoles of the film's faces, which the potential and the assumed amount of hydrogen set, and the standard errors leave that out. The potential feels no long-range field, and nothing keeps a film unpolarised. So a stack's barriers are for the film's middle, between faces whose own can differ by 2 eV. An insulator that is grown on a sheet may meet it quite differently, and its screening of the sheet's gap isn't included.", "A stack has a gap if r²SCAN gives it over 0.3 eV at its one k-point. The others are averaged in, and the mean is unsound if they are the majority.", "By our own rule, a cell is partly crystallised if its cations' strongest Bragg peak is over half a perfect crystal's. Glassy ones have 0.15 to 0.4 of it, and some lie between.", "The hybrid's gaps of these glasses can miss those of real films by about 2 eV either way. Silica's is 9.9 eV against a measured 8.9 (Afanas'ev and Stesmans, 2000).", "The quick quench leaves defects in some films, such as molecules of water, or silicon with under four anions."], "this_stack": {"electron_barrier_ev": 0.463, "hole_barrier_ev": 3.34, "r2scan_gap_at_one_k_point_ev": 1.37}, "mean_of_all_stacks": {"electron_barrier_ev": 0.249, "hole_barrier_ev": 3.554, "percent_with_a_gap": 100.0}, "partly_crystallised": false, "strongest_bragg_peak_of_the_cations": 0.209, "closest_pair_across_without_hydrogen": {"atoms": "Se–O", "angstrom": 3.0}, "hydrogens_on_no_anion": 0, "oxygens_with_two_or_more_hydrogens": 1, "quench_ps": 14.4, "structure_from_learned_potential": {"lattice_angstrom": [[11.424, 0.0, 0.0], [-5.712, 9.894, 0.0], [0.0, 0.0, 25.147]], "sites_fractional": [["W", 0.1548, 0.6645, 0.0698], ["Se", 0.8222, 0.3293, 0.0032], ["Se", 0.8204, 0.3286, 0.1352], ["W", 0.3212, 0.9959, 0.0689], ["Se", 0.988, 0.6624, 0.0031], ["Se", 0.9867, 0.6627, 0.1353], ["W", 0.1548, 0.1627, 0.0695], ["Se", 0.8199, 0.8279, 0.0034], ["Se", 0.8222, 0.8291, 0.1349], ["W", 0.3227, 0.4969, 0.0702], ["Se", 0.9885, 0.1627, 0.0032], ["Se", 0.9871, 0.161, 0.1355], ["W", 0.486, 0.8289, 0.0683], ["Se", 0.1562, 0.4972, 0.0054], ["Se", 0.1542, 0.4965, 0.1358], ["W", 0.4878, 0.3297, 0.0693], ["Se", 0.1547, 0.9965, 0.0031], ["Se", 0.1544, 0.9953, 0.1353], ["W", 0.6541, 0.6628, 0.0694], ["Se", 0.3214, 0.3301, 0.0036], ["Se", 0.3214, 0.3293, 0.1358], ["W", 0.8216, 0.9951, 0.0688], ["Se", 0.4873, 0.6619, 0.0029], ["Se", 0.4886, 0.6655, 0.1353], ["W", 0.6538, 0.1627, 0.0686], ["Se", 0.3198, 0.8294, 0.0025], ["Se", 0.3217, 0.8304, 0.1355], ["W", 0.821, 0.4958, 0.0692], ["Se", 0.4876, 0.1631, 0.0026], ["Se", 0.4876, 0.1627, 0.1348], ["W", 0.9879, 0.829, 0.0689], ["Se", 0.6546, 0.4962, 0.0033], ["Se", 0.6548, 0.4967, 0.1352], ["W", 0.9874, 0.3281, 0.0699], ["Se", 0.6547, 0.996, 0.0024], ["Se", 0.6536, 0.9947, 0.1334], ["Ti", 0.3834, 0.6064, 0.7518], ["O", 0.6295, 0.9766, 0.3318], ["O", 0.6335, 0.5286, 0.3458], ["O", 0.6868, 0.4189, 0.4496], ["O", 0.2654, 0.8334, 0.634], ["O", 0.4534, 0.0318, 0.7177], ["O", 0.1535, 0.1036, 0.4842], ["O", 0.1439, 0.9936, 0.2869], ["O", 0.1217, 0.7171, 0.2545], ["Ga", 0.6349, 0.9512, 0.2597], ["O", 0.5649, 0.6167, 0.6227], ["O", 0.6848, 0.0508, 0.4391], ["O", 0.0129, 0.4616, 0.7848], ["O", 0.6949, 0.566, 0.5463], ["Ga", 0.4343, 0.7854, 0.5687], ["O", 0.2292, 0.5304, 0.7134], ["O", 0.557, 0.8209, 0.514], ["Ti", 0.2337, 0.429, 0.3692], ["O", 0.0346, 0.2554, 0.736], ["Ti", 0.6281, 0.7021, 0.6877], ["Ti", 0.9526, 0.529, 0.4492], ["O", 0.2422, 0.4053, 0.4374], ["Ga", 0.7156, 0.4439, 0.3783], ["Ga", 0.2142, 0.8826, 0.2877], ["Ga", 0.6728, 0.7807, 0.481], ["O", 0.0457, 0.0627, 0.6027], ["Ga", 0.7532, 0.0009, 0.3826], ["Ga", 0.1301, 0.9577, 0.6185], ["O", 0.8423, 0.8552, 0.5151], ["O", 0.229, 0.7637, 0.3431], ["O", 0.136, 0.6314, 0.4547], ["O", 0.6105, 0.1741, 0.6445], ["Ga", 0.6143, 0.9277, 0.6741], ["Ti", 0.8762, 0.7239, 0.5424], ["O", 0.6885, 0.2821, 0.3482], ["Ga", 0.4307, 0.3477, 0.7041], ["O", 0.4269, 0.8561, 0.412], ["O", 0.2288, 0.5326, 0.2756], ["Ti", 0.9015, 0.3398, 0.357], ["O", 0.1892, 0.8835, 0.4574], ["O", 0.4736, 0.7419, 0.698], ["O", 0.7966, 0.4438, 0.6134], ["O", 0.2877, 0.233, 0.7476], ["O", 0.6732, 0.0269, 0.7359], ["O", 0.9039, 0.5389, 0.3804], ["Ga", 0.2496, 0.1516, 0.3226], ["O", 0.3494, 0.8478, 0.5244], ["O", 0.9386, 0.636, 0.7491], ["Ga", 0.4397, 0.8808, 0.3379], ["Ti", 0.2341, 0.684, 0.6692], ["O", 0.8599, 0.3223, 0.5472], ["O", 0.5583, 0.2933, 0.5464], ["Ti", 0.0162, 0.3885, 0.7062], ["O", 0.4177, 0.5836, 0.3529], ["Ga", 0.844, 0.4484, 0.7705], ["O", 0.8866, 0.3423, 0.4397], ["Ga", 0.7892, 0.6704, 0.7679], ["Ga", 0.28, 0.121, 0.8048], ["O", 0.8646, 0.7082, 0.6141], ["Ga", 0.6817, 0.2507, 0.578], ["Ti", 0.33, 0.844, 0.8054], ["O", 0.3212, 0.0906, 0.6133], ["O", 0.1182, 0.2661, 0.5417], ["O", 0.2855, 0.3395, 0.6441], ["O", 0.3953, 0.4026, 0.5486], ["O", 0.7279, 0.507, 0.8077], ["Ti", 0.9672, 0.4619, 0.5956], ["O", 0.6375, 0.1164, 0.2427], ["O", 0.0727, 0.6016, 0.5571], ["O", 0.2168, 0.6964, 0.8466], ["O", 0.6696, 0.7455, 0.7679], ["O", 0.4628, 0.7976, 0.2709], ["Ga", 0.171, 0.282, 0.7788], ["O", 0.0387, 0.4041, 0.8896], ["Ga", 0.6469, 0.8907, 0.7846], ["O", 0.8822, 0.1774, 0.3582], ["O", 0.9445, 0.8408, 0.7856], ["O", 0.7201, 0.6067, 0.6974], ["Ga", 0.1609, 0.7717, 0.5207], ["O", 0.8062, 0.9988, 0.8261], ["Ga", 0.3869, 0.5045, 0.6067], ["Ga", 0.8077, 0.1954, 0.4878], ["Ti", 0.5223, 0.978, 0.4792], ["O", 0.4579, 0.7789, 0.7974], ["O", 0.9215, 0.6441, 0.4892], ["Ti", 0.0836, 0.8135, 0.7456], ["O", 0.452, 0.0809, 0.4626], ["Ga", 0.4191, 0.0097, 0.644], ["O", 0.0936, 0.4677, 0.3657], ["O", 0.53, 0.3787, 0.6427], ["O", 0.5815, 0.5943, 0.4591], ["O", 0.0764, 0.8582, 0.5561], ["Ga", 0.5848, 0.3276, 0.8093], ["Ti", 0.2948, 0.0809, 0.4501], ["O", 0.5214, 0.9287, 0.6167], ["Ti", 0.5659, 0.2042, 0.2921], ["O", 0.4073, 0.005, 0.2993], ["Ga", 0.96, 0.9708, 0.8325], ["O", 0.7351, 0.8701, 0.6651], ["O", 0.6375, 0.3549, 0.2521], ["O", 0.9013, 0.1032, 0.4912], ["O", 0.4288, 0.2572, 0.3025], ["O", 0.4013, 0.2892, 0.464], ["O", 0.9391, 0.4222, 0.2896], ["Ga", 0.4172, 0.2698, 0.5906], ["Ga", 0.1129, 0.2489, 0.6146], ["O", 0.0198, 0.3358, 0.634], ["O", 0.6959, 0.8185, 0.406], ["O", 0.2, 0.2782, 0.3353], ["O", 0.4497, 0.9826, 0.8461], ["Ti", 0.1049, 0.5764, 0.2963], ["O", 0.6437, 0.1054, 0.5302], ["O", 0.256, 0.4602, 0.8092], ["O", 0.2263, 0.7615, 0.7381], ["Ti", 0.1358, 0.5143, 0.836], ["Ga", 0.5451, 0.4371, 0.2802], ["Ti", 0.7104, 0.5443, 0.6229], ["O", 0.4625, 0.514, 0.7309], ["Ti", 0.0048, 0.0586, 0.5247], ["O", 0.9158, 0.987, 0.329], ["Ga", 0.5788, 0.6322, 0.3876], ["Ga", 0.2418, 0.784, 0.4161], ["O", 0.2201, 0.9395, 0.797], ["O", 0.4992, 0.5427, 0.2452], ["O", 0.706, 0.2658, 0.7947], ["O", 0.0952, 0.9006, 0.6871], ["O", 0.7737, 0.9434, 0.2319], ["Ga", 0.2573, 0.3117, 0.4928], ["O", 0.8374, 0.3412, 0.7091], ["O", 0.3238, 0.6256, 0.605], ["O", 0.5476, 0.2966, 0.7362], ["O", 0.0574, 0.5635, 0.6626], ["Ti", 0.6235, 0.1815, 0.7222], ["O", 0.4316, 0.2175, 0.8448], ["Ti", 0.569, 0.4243, 0.4934], ["O", 0.9536, 0.9128, 0.8994], ["O", 0.275, 0.0796, 0.383], ["O", 0.1225, 0.1339, 0.8247], ["Ga", 0.4125, 0.6179, 0.2769], ["H", 0.966, 0.0855, 0.3285], ["H", 0.8331, 0.9512, 0.2611], ["H", 0.9817, 0.9584, 0.3199], ["H", 0.7146, 0.1803, 0.222], ["H", 0.9646, 0.8347, 0.8995], ["H", 0.4554, 0.0699, 0.8527], ["H", 0.0694, 0.4128, 0.9261], ["H", 0.8308, 0.0918, 0.8194]]}, "structure_after_r2scan": {"lattice_angstrom": [[11.424, 0.0, 0.0], [-5.712, 9.894, 0.0], [0.0, 0.0, 25.147]], "sites_fractional": [["W", 0.1295, 0.6336, 0.0724], ["Se", 0.7968, 0.2981, 0.0054], ["Se", 0.7968, 0.2991, 0.1377], ["W", 0.2972, 0.9649, 0.0718], ["Se", 0.9633, 0.6314, 0.0049], ["Se", 0.962, 0.6317, 0.1386], ["W", 0.1299, 0.1322, 0.0719], ["Se", 0.7957, 0.7971, 0.0048], ["Se", 0.7966, 0.7969, 0.1378], ["W", 0.2981, 0.4647, 0.0725], ["Se", 0.9638, 0.1315, 0.0049], ["Se", 0.9628, 0.1302, 0.1386], ["W", 0.4608, 0.7972, 0.0708], ["Se", 0.1309, 0.4656, 0.0081], ["Se", 0.1297, 0.4651, 0.1386], ["W", 0.4628, 0.2979, 0.0718], ["Se", 0.1307, 0.9655, 0.0057], ["Se", 0.1293, 0.9641, 0.1381], ["W", 0.6295, 0.6321, 0.0713], ["Se", 0.2965, 0.2983, 0.0054], ["Se", 0.2969, 0.2978, 0.1389], ["W", 0.798, 0.9641, 0.0714], ["Se", 0.4621, 0.6306, 0.0048], ["Se", 0.4635, 0.6338, 0.1377], ["W", 0.6293, 0.132, 0.0716], ["Se", 0.2948, 0.7983, 0.0047], ["Se", 0.297, 0.7988, 0.1385], ["W", 0.7968, 0.4656, 0.0715], ["Se", 0.4631, 0.1317, 0.0051], ["Se", 0.463, 0.1317, 0.1384], ["W", 0.9624, 0.7972, 0.0713], ["Se", 0.6295, 0.4646, 0.0051], ["Se", 0.63, 0.4663, 0.1375], ["W", 0.9624, 0.2962, 0.0722], ["Se", 0.6301, 0.965, 0.0052], ["Se", 0.6287, 0.9624, 0.1364], ["Ti", 0.3895, 0.6146, 0.7501], ["O", 0.6377, 0.9796, 0.331], ["O", 0.6385, 0.5334, 0.3461], ["O", 0.6885, 0.4231, 0.4496], ["O", 0.2696, 0.8433, 0.6327], ["O", 0.4565, 0.0413, 0.7168], ["O", 0.1577, 0.1089, 0.483], ["O", 0.1508, 0.9991, 0.2878], ["O", 0.1303, 0.724, 0.2546], ["Ga", 0.6419, 0.9559, 0.258], ["O", 0.5707, 0.6255, 0.6216], ["O", 0.6926, 0.0571, 0.4382], ["O", 0.0186, 0.4694, 0.7827], ["O", 0.701, 0.5736, 0.5458], ["Ga", 0.441, 0.7939, 0.5674], ["O", 0.2363, 0.5419, 0.7111], ["O", 0.5639, 0.8293, 0.5133], ["Ti", 0.2392, 0.4378, 0.3665], ["O", 0.0443, 0.2654, 0.7327], ["Ti", 0.6361, 0.7119, 0.6863], ["Ti", 0.9624, 0.5373, 0.4482], ["O", 0.2501, 0.4144, 0.435], ["Ga", 0.7199, 0.4489, 0.3786], ["Ga", 0.2234, 0.8903, 0.2875], ["Ga", 0.6775, 0.7864, 0.4802], ["O", 0.0513, 0.0695, 0.6012], ["Ga", 0.7624, 0.0069, 0.3817], ["Ga", 0.1359, 0.9646, 0.6174], ["O", 0.8479, 0.8613, 0.5138], ["O", 0.2367, 0.7708, 0.3428], ["O", 0.1454, 0.6425, 0.4556], ["O", 0.6163, 0.1815, 0.6438], ["Ga", 0.623, 0.9373, 0.6721], ["Ti", 0.882, 0.7302, 0.5413], ["O", 0.6959, 0.2888, 0.349], ["Ga", 0.4379, 0.3558, 0.7034], ["O", 0.4349, 0.8655, 0.4116], ["O", 0.2363, 0.5357, 0.2785], ["Ti", 0.9067, 0.3482, 0.3563], ["O", 0.1955, 0.8916, 0.4565], ["O", 0.484, 0.7518, 0.6967], ["O", 0.8005, 0.4498, 0.6125], ["O", 0.294, 0.2406, 0.7465], ["O", 0.677, 0.034, 0.7344], ["O", 0.9087, 0.546, 0.3804], ["Ga", 0.2579, 0.1604, 0.321], ["O", 0.3572, 0.8584, 0.5238], ["O", 0.9443, 0.6445, 0.7479], ["Ga", 0.449, 0.8873, 0.3371], ["Ti", 0.2374, 0.6927, 0.6676], ["O", 0.8659, 0.3296, 0.5465], ["O", 0.5625, 0.3006, 0.5461], ["Ti", 0.0218, 0.3974, 0.7049], ["O", 0.4243, 0.5911, 0.3523], ["Ga", 0.8496, 0.4559, 0.7692], ["O", 0.8929, 0.3504, 0.4397], ["Ga", 0.7953, 0.6785, 0.7674], ["Ga", 0.284, 0.1272, 0.8037], ["O", 0.8705, 0.7154, 0.6134], ["Ga", 0.6868, 0.2584, 0.577], ["Ti", 0.3345, 0.8511, 0.8036], ["O", 0.3262, 0.0992, 0.6118], ["O", 0.1252, 0.2737, 0.5407], ["O", 0.2913, 0.3465, 0.6423], ["O", 0.4017, 0.4133, 0.5475], ["O", 0.7334, 0.5135, 0.806], ["Ti", 0.9721, 0.4701, 0.5946], ["O", 0.6491, 0.1239, 0.2442], ["O", 0.0789, 0.6108, 0.5567], ["O", 0.2225, 0.7029, 0.8443], ["O", 0.6753, 0.7535, 0.7663], ["O", 0.4682, 0.804, 0.27], ["Ga", 0.1763, 0.2888, 0.7774], ["O", 0.0481, 0.4095, 0.8879], ["Ga", 0.6514, 0.8979, 0.7832], ["O", 0.8875, 0.1869, 0.3581], ["O", 0.9488, 0.8497, 0.7849], ["O", 0.7251, 0.6138, 0.6967], ["Ga", 0.1686, 0.7805, 0.5194], ["O", 0.8078, 0.0041, 0.825], ["Ga", 0.3921, 0.5135, 0.6059], ["Ga", 0.813, 0.2026, 0.4868], ["Ti", 0.5288, 0.9854, 0.4775], ["O", 0.4625, 0.7861, 0.7953], ["O", 0.9256, 0.649, 0.488], ["Ti", 0.0878, 0.8228, 0.7449], ["O", 0.4599, 0.0898, 0.4614], ["Ga", 0.425, 0.0192, 0.6428], ["O", 0.0982, 0.4776, 0.3666], ["O", 0.5359, 0.3872, 0.6417], ["O", 0.5846, 0.5996, 0.4592], ["O", 0.0816, 0.8638, 0.5553], ["Ga", 0.5905, 0.3345, 0.8085], ["Ti", 0.302, 0.0893, 0.4495], ["O", 0.5255, 0.9356, 0.6161], ["Ti", 0.5744, 0.2096, 0.2917], ["O", 0.4155, 0.0128, 0.2995], ["Ga", 0.9625, 0.9779, 0.8326], ["O", 0.7439, 0.8798, 0.6631], ["O", 0.6471, 0.3608, 0.2528], ["O", 0.9092, 0.1126, 0.49], ["O", 0.4368, 0.2644, 0.3016], ["O", 0.4046, 0.2953, 0.4641], ["O", 0.9465, 0.431, 0.2892], ["Ga", 0.4209, 0.2793, 0.5899], ["Ga", 0.1177, 0.2556, 0.6136], ["O", 0.0267, 0.3453, 0.6324], ["O", 0.7006, 0.823, 0.4059], ["O", 0.204, 0.2842, 0.334], ["O", 0.4533, 0.9895, 0.8444], ["Ti", 0.1122, 0.5833, 0.2958], ["O", 0.6499, 0.1139, 0.5292], ["O", 0.2613, 0.4681, 0.8066], ["O", 0.2305, 0.7705, 0.7364], ["Ti", 0.1415, 0.5211, 0.8348], ["Ga", 0.5536, 0.4433, 0.2792], ["Ti", 0.716, 0.5518, 0.6221], ["O", 0.4678, 0.5218, 0.7291], ["Ti", 0.0105, 0.0652, 0.5234], ["O", 0.9247, 0.9963, 0.3366], ["Ga", 0.5837, 0.6374, 0.3872], ["Ga", 0.25, 0.7932, 0.4153], ["O", 0.2235, 0.9456, 0.7963], ["O", 0.5092, 0.5508, 0.2453], ["O", 0.7115, 0.2723, 0.7932], ["O", 0.102, 0.9124, 0.6867], ["O", 0.7807, 0.9413, 0.2347], ["Ga", 0.2626, 0.3212, 0.4911], ["O", 0.8426, 0.3493, 0.7075], ["O", 0.3295, 0.635, 0.6042], ["O", 0.5552, 0.3061, 0.7352], ["O", 0.0608, 0.5713, 0.6617], ["Ti", 0.6282, 0.1882, 0.7216], ["O", 0.4367, 0.2223, 0.8429], ["Ti", 0.5731, 0.4316, 0.4934], ["O", 0.9448, 0.9209, 0.8998], ["O", 0.2838, 0.0911, 0.3825], ["O", 0.1266, 0.1399, 0.823], ["Ga", 0.4205, 0.6253, 0.2756], ["H", 0.9804, 0.094, 0.3321], ["H", 0.8423, 0.9567, 0.2638], ["H", 0.9832, 0.9585, 0.3278], ["H", 0.7186, 0.1863, 0.2198], ["H", 0.9907, 0.8706, 0.9056], ["H", 0.4605, 0.0775, 0.8512], ["H", 0.0681, 0.42, 0.9259], ["H", 0.8276, 0.097, 0.8259]]}, "definitions": "The barrier for holes is the channel's valence edge less the insulator's, and that for electrons is the insulator's conduction edge less the channel's. By our own rule, the glass's valence edge passes over one filled level for every 20 anions, which in oxides usually puts it 0.2 to 0.7 eV under the highest, and with nitrogen can put it further. Its conduction edge passes over up to as many empty levels that are spread over fewer than ten atoms.", "run_times": ["r²SCAN and HSE06 on the channel in our DFT code, 2 runs (3 to 12 atoms): 24 to 45 s each on 16 vCPUs (AMD EPYC, Intel Xeon).", "melt, quench and vibrations of the glass with PET-MAD, 6 runs (116 atoms): 2,229 to 3,043 s each on 4 vCPUs (AMD EPYC).", "r²SCAN relaxation of the glass in our DFT code, 6 runs (116 atoms): 221 to 448 s each on 16 vCPUs (AMD EPYC).", "levels of the glass in our DFT code, once with HSE06 and twice with dielectric-dependent PBE0, 6 runs (116 atoms): 527 to 951 s each on 16 vCPUs (AMD EPYC, Intel Xeon).", "melt and quench of the film with PET-MAD, 16 runs (147 atoms): 1,095 to 5,265 s each on 4 vCPUs (AMD EPYC, Intel Xeon).", "relaxation of the sheet on the film with PET-MAD and D3, 16 runs (183 atoms): 230 to 842 s each on 4 vCPUs (AMD EPYC, Intel Xeon).", "r²SCAN+rVV10 relaxation of the stack in our DFT code, 16 runs (183 atoms): 98 to 645 s each on 16 vCPUs (AMD EPYC, Intel Xeon)."]}